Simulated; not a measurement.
{"formula": "C8H4N2S2", "space_group": "P2_1/c", "property": "band gap", "method": {"name": "HSE06, without phonons or spin–orbit coupling, but for the values that name the coupling", "program": "dft", "known_error": ""}, "notes": ["HSE06's band edges were sought on its k-mesh, at points where the ground state's bands lie at or near their edges, and where its own levels pointed to a narrower gap. So a place that symmetry doesn't fix is usually taken from those bands, and is only rough.", "Coordinates of k are in the reciprocal axes of the conventional cell."], "structure": {"cell": {"a": 3.816, "b": 15.897, "c": 6.937, "beta": 120.06}, "sites": [["C", "4e", 0.0167, 0.0844, 0.0567], ["C", "4e", 0.2971, 0.5527, 0.6504], ["C", "4e", 0.3188, 0.0312, 0.2095], ["C", "4e", 0.3175, 0.7023, 0.5823], ["H", "4e", 0.4062, 0.7323, 0.0991], ["H", "4e", 0.4404, 0.556, 0.1345], ["N", "4e", 0.0077, 0.6694, 0.4116], ["S", "4e", 0.384, 0.1346, 0.6989]], "relaxed_in": "r²SCAN+rVV10", "starting_structure": "a measured one from the Crystallography Open Database"}, "values": {"band_gap_eV": 3.72, "gap_type": "indirect, but nearly direct", "valence_top_at": "Γ", "conduction_bottom_at": "near k = (0.14, 0, −0.41)", "least_direct_gap_eV": 3.73, "least_direct_gap_at": "Γ", "band_gap_with_spin_orbit_eV": 3.72}, "ground_state": {"method": "r²SCAN+rVV10", "program": "dft", "energy_above_hull_meV_per_atom": 226, "band_gap_eV": 3.06, "magnetic_order": "none"}, "notes_on_the_results": {"notes": ["Spin–orbit coupling doesn't change the gap in r²SCAN on this structure, and so is taken not to change HSE06's."]}, "run_times": {"this_property": ["HSE06 single point with band energies (32 atoms, 18 k-points, bands at 9 k-points): 18 s on 16 vCPUs (AMD EPYC).", "r²SCAN single point (32 atoms, 24 k-points): 10 s on 4 vCPUs (Intel Xeon).", "r²SCAN single point (32 atoms, 108 k-points): 7 s on 16 vCPUs (AMD EPYC).", "r²SCAN single point with band energies, 2 runs (32 atoms, 24 k-points): 6 s (bands at 16 k-points) and 10 s (bands at 79 k-points) on 16 vCPUs (AMD EPYC).", "r²SCAN+SOC single point with band energies (32 atoms, 24 k-points, with a search for the band edges over many further k-points): 13 s on 16 vCPUs (AMD EPYC).", "Together these used 15 vCPU-minutes.", "Of these, the runs added for a study of the band edges with spin–orbit coupling (methods run: r²SCAN, r²SCAN+SOC) used 10 vCPU-minutes.", "A calculation may also rest on runs that weren't added for it."]}}